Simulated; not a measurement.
{"formula": "Li2MgSi", "space_group": "P-43m", "property": "point defect", "of": {"defect": "Zn on Li's site", "site": ["Li", "1a", 0, 0, 0]}, "method": {"name": "HSE06 supercell at one k-point, with the atoms held where r²SCAN left them after a search in PBEsol, and corrected for its size", "program": "VASP 6.6.1, with our DFT code for the band gap and the permittivities, and pydefect 0.10.1 for the correction"}, "notes": ["Only the nearest neighbours are listed, so longer bonds may be left out.", "A shallow level's depth isn't the hybrid's own, since the model takes its mass and permittivity from the study in r²SCAN.", "The remaining notes are on the crystal's structure and ground state.", "A real form can lie above another if it is made at high pressure or temperature. DFT can also misrank two forms, as r²SCAN puts rutile above anatase, and hcp Co above bcc."], "caution": "Some of these results are doubtful; see the notes after them.", "structure": {"cell": {"a": 6.348}, "sites": [["Li", "1a", 0, 0, 0], ["Li", "3d", 0.5, 0, 0], ["Li", "4e", 0.227, 0.227, 0.227], ["Mg", "1b", 0.5, 0.5, 0.5], ["Mg", "3c", 0, 0.5, 0.5], ["Si", "4e", 0.7526, 0.7526, 0.7526]], "relaxed_in": "r²SCAN", "starting_structure": "a calculated one from the Materials Project"}, "values": {"host_band_gap_eV": 0.49, "stable_charges": [1, 0], "transition_levels": [{"charges": "+1/0", "above_valence_band_eV": 0.48, "below_conduction_band_eV": 0.02, "kind": "shallow donor"}]}, "ground_state": {"method": "r²SCAN", "program": "our DFT code", "energy_above_hull_meV_per_atom": 7, "magnetic_order": "none"}, "notes_on_the_results": {"notes": ["Charges from +1 to −1 were calculated, in a supercell of 64 atoms whose images lie 11.0 Å apart. There, at one mean-value k-point, away from Γ, VASP relaxed twelve defect structures with PBEsol, and then, with r²SCAN, the best at each charge that the defect held. A relaxation stops, often at its first step in the second functional, once it is predicted to gain under 4 meV more in the first or 8 meV in the second, and that gain is counted. One that runs out of steps may have up to 50 meV left. The size correction (after Kumagai and Oba) uses a static permittivity of 25, from our DFT code's perturbation theory with r²SCAN. That functional gives this crystal a direct gap of only 0.46 eV, so the permittivity is a rough one, from a coarse k-mesh that avoids the points of high symmetry. Of three sites it is on the one that is lowest at a charge of +1, by 0.11 and 0.59 eV in PBEsol. Its other charges were started only there, and on another site its levels may differ.", "VASP then ran HSE06 on two of the defect's structures and on the perfect cell, with the atoms held. Those are the states that were stable in r²SCAN or might become so, and the hybrid hasn't tested any other charge. The valence-band top is the perfect cell's highest level, moved by r²SCAN's step from its k-point to the true top, and the gap of 0.5 eV is HSE06's by our DFT code.", "As the Fermi level rises through the gap, the defect's charge goes from +1 to 0. (+1/0) is shallow: no deeper state of its electron was found, and a hydrogen-like model with a calculated band mass of 0.82 free-electron masses binds it by roughly 0.018 eV. No negative state was found to be stable in the gap.", "Counting from the valence-band top, the study from r²SCAN's energies, in the same gap, has (+1/0) shallow, about 0.018 eV from the conduction-band bottom by a hydrogen-like model.", "At a charge of +1, it has 4 Li at 2.54 Å and 4 Si at 2.66 Å, where Li had 4 Li at 2.50 Å and 4 Si at 2.72 Å.", "In HSE06 some of the charge is in a band at a charge of 0, so that state is left out.", "At a charge of −1 the extra electrons spread widely from each of the search's usual starting structures that settled in PBEsol, whose conduction band lies too low. So four distorted starting structures were relaxed again at a k-point where that band lies 0.63 eV higher. None gave a settled structure with those electrons localised in the gap. A DX centre isn't ruled out.", "These further numbers aren't settled. A state at a charge of 0 isn't counted, since some of the charge is in a band. If it is counted, then by HSE06's own states, at +1 and 0, (+1/0) lies 0.04 eV inside the conduction band. The energy of so spread an electron depends on the cell. At its one k-point, the perfect crystal's lowest empty level lies 0.27 eV above the conduction-band bottom, and the electron gains up to 0.13 eV by exchange with itself.", "The remaining notes are on the crystal's structure and ground state.", "The crystal lies 7 meV per atom above another structure of this formula, one from our own calculations in space group P6_3mc.", "In r²SCAN, a gap as narrow as this crystal's is often half the real one, or less."], "on_the_method": {"known_error": "Twenty donors' levels were 0.13 eV from measured ones on average, but the eight deeper than 0.1 eV were 0.3 off and the worst 1.2."}}, "run_times": {"this_property": ["Our DFT code, r²SCAN single point (16 atoms, 54 k-points): 8 s on 4 vCPUs (AMD EPYC).", "Our DFT code, HSE06 single point with band energies (16 atoms, 54 k-points, bands at 2 k-points): 37 s on 16 vCPUs (AMD EPYC).", "Our DFT code, r²SCAN single point with band energies (16 atoms, 5×5×5 k-mesh, bands at 4 k-points): 8 s on 4 vCPUs (AMD EPYC).", "Our DFT code, r²SCAN DFPT permittivity and Born charges with their ground state (16 atoms, 32 k-points): 2.0 min on 4 vCPUs (AMD EPYC).", "Our DFT code, r²SCAN DFPT Γ-point phonons with their ground state (16 atoms, 32 k-points): 2.8 min on 16 vCPUs (AMD EPYC).", "pydefect, finite-size charge corrections, 12 runs: 2 s each on 4 vCPUs (AMD EPYC), summing to 24 s.", "Its runs, timed or not, include those on the perfect crystal, and the semilocal search for the defect's structures."]}}